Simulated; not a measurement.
{"formula": "CoP2", "space_group": "P2_1/c", "property": "relaxed structure and ground state", "method": {"name": "vdW-DF-cx", "program": "VASP 6.6.1", "in_general": "The crystal is relaxed with density functional theory in VASP, a plane-wave PAW code, using vdW-DF-cx, a nonlocal van der Waals functional, with spin. DFT starts from a learned potential's guess (PET-MAD or PET-OMat) where that lies near the starting structure, and from the starting structure too where the guess goes far. A few collinear magnetic orders are tried wherever a moment survives, and the relaxation keeps the starting symmetry unless such an order lowers it. All this is at 0 K, for perfectly ordered crystals, without zero-point energy, spin–orbit coupling or a Hubbard U. VASP gives the energies, forces and stresses, and our own optimiser moves the atoms and the cell, with the stress corrected for the finite cutoff."}, "values": {"volume_Å3_per_atom": 12.81, "density_g_per_cm3": 5.22, "formation_energy_eV_per_atom": -0.63, "band_gap_eV": 0.49, "least_direct_gap_eV": 0.49, "magnetic_order": "none"}, "structure": {"cell": {"a": 5.504, "b": 5.509, "c": 5.579, "beta": 114.62}, "sites": [["Co", "4e", 0.2279, 0.0012, 0.2111], ["P", "4e", 0.1607, 0.1295, 0.8177], ["P", "4e", 0.3427, 0.6281, 0.131]], "relaxed_in": "vdW-DF-cx", "starting_structure": "a measured one from the Crystallography Open Database", "before_relaxation": {"space_group": "P2_1/c", "cell": {"a": 5.551, "b": 5.549, "c": 5.614, "beta": 114.71}, "sites": [["Co", "4e", 0.2292, 0.0012, 0.2141], ["P", "4e", 0.1617, 0.1279, 0.818], ["P", "4e", 0.341, 0.6267, 0.1352]]}}, "measured": ["Measured at an unlisted temperature: a = 5.551 Å, b = 5.549 Å, c = 5.614 Å and β = 114.71° (Jeitschko et al., Journal of Solid State Chemistry 52, 320, 1984; COD 1536136). The relaxed volume is 2.1% smaller. In the measured cell, the relaxed fractional coordinates put every atom within 0.03 Å of its measured place."], "notes_on_the_results": {"notes": ["Relaxed CoP₂: space group P2_1/c, 12 atoms in the primitive cell, 12.81 Å³ per atom, 5.22 g/cm³", "Neighbours: Co has 6 P at 2.19 to 2.27 Å and 1 Co at 2.63 Å [CoP₆ octahedron, angles 79 to 106°]. P1 has 3 Co (2 at 2.19 and 1 at 2.20 Å) and 1 P at 2.23 Å. P2 has 1 P at 2.23 Å and 3 Co (1 at 2.25, 1 at 2.26 and 1 at 2.27 Å).", "Formation energy: −0.630 eV per atom, from ferromagnetic hcp Co (space group P6_3/mmc) and black P (space group Cmce; measured enthalpies start from red P or else from white P, which lies higher).", "Magnetism: no moments survive from a start with parallel spins.", "Band gap (vdW-DF-cx): 0.49 eV, direct, at the zone-boundary point k = (0.5, 0, 0). Here k is in the reciprocal axes of the conventional cell."]}, "run_times": {"this_calculation": ["The learned potential PET-OMat, first guess at the structure, which DFT may not use (12 atoms): 7 s on 4 vCPUs (Intel Xeon).", "VASP, vdW-DF-cx single point, 2 runs (12 atoms): 63 s (36 k-points, spin-polarised, light settings) and 81 s (128 k-points) on 16 vCPUs.", "The learned potential PET-OMat, finite-difference Hessian to precondition DFT's relaxation (12 atoms): 9 s on 4 vCPUs (Intel Xeon).", "VASP, vdW-DF-cx relaxation (12 atoms, 72 k-points, 4 steps): 4.0 min on 16 vCPUs (Intel Xeon).", "VASP, vdW-DF-cx single point with band energies (12 atoms, 128 k-points, bands at 346 k-points): 4.5 min on 16 vCPUs (AMD EPYC).", "Together these used 2.9 vCPU-hours."]}}